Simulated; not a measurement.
{"material": "amorphous SiO₂/largely crystalline HfO₂ with an oxide layer of 75% Al and 25% Sn", "family": "dipole layers between amorphous silica and largely crystalline hafnia", "design": {"dopant": "Sn", "codopant": "Al", "share": 75}, "added_cations_1e14_per_cm2": {"Al": 5.44, "Sn": 1.81}, "method": "Learned potentials made this structure. NEP89 quenched the two films, and PET-MAD relaxed them, and then, with every mass set to 25 u, melted the middle of the stack at 5000 K, held it at 3200 K for 4.5 ps, cooled it to 1400 K in 9 ps and then to 100 K, and relaxed it. r²SCAN at 500 eV (PAW, Γ point, dipole correction) then relaxed it for up to 12 steps, towards 0.12 eV/Å. Atoms tagged 0 stayed where the potentials put them, and those tagged 2 moved as one body. The undoped stacks' and crystalline oxides' values were calculated beforehand in the DFT code, with the same PAW files. A threshold shift is the vacuum step of a blank, which is the same stack with a layer of HfO₂, less this stack's.", "check_against_measurements": "This method missed its check: for six elements, differences between mean shifts were 0.32 V off, where 0.25 was allowed and predicting no change gives 0.44. That supports a large change's direction, and not its size. The other quantities are unchecked. Measured with Al alone, in other stacks: +40 mV for each 10¹⁴/cm² (Suarez-Segovia et al., IEEE Electron Device Letters), and +0.12 V for 0.56 nm of its oxide (Zheng et al., IEEE Transactions on Electron Devices, 2022). No measured shift was compared for Sn.", "limits": "There is no silicon channel, gate metal or fixed charge, and the layer was put at the interface by hand. The potentials have no explicit long-range electrostatics. PET-MAD's energies favour large dipoles more than r²SCAN's do, so it probably exaggerates differences between layers. The slab's free faces can set its gap. The melt's height is fixed by an assumed volume for each oxide, which the added thickness mostly repeats.", "note": "This is one small glass. Its step scatters from glass to glass by 0.6 to 1.2 V, depending on the layer, so only the mean of many is a prediction. A state's shares are as the DFT code divides it among the atoms, and another division would give other shares.", "zero_of_the_shifts": "The blank only adds HfO₂ to HfO₂, which should shift nothing, yet its vacuum step lies 0.26 ± 0.05 V from that of the stack with no layer, for an unknown cause. So the zero of these shifts is unsure by about that much, and those from the blank were mostly more negative than the measured ones. This layer's mean shift is negative from the blank and positive from the stack with no layer, so the calculation doesn't show which way it moves a threshold.", "threshold_shift_of_all_cells_V": {"mean": -0.05, "standard_error": 0.076, "cells": 117, "mean_from_the_stack_with_no_layer": 0.253}, "r2SCAN": {"vacuum_step_hafnia_less_silica_eV": -1.379, "slab_gap_eV": 3.429, "highest_filled_state_shares": {"O": 0.94, "Si": 0.0, "Hf": 0.05, "Al": 0.01, "Sn": 0.01}, "lowest_empty_state_shares": {"O": 0.55, "Si": 0.02, "Hf": 0.08, "Al": 0.03, "Sn": 0.32}, "threshold_shift_V": -0.01, "largest_force_left_eV_per_angstrom": 0.073, "dopants": {"Al": {"effective_coordination_number": 4.1, "oxygen_bond_angstrom": 1.8, "share_of_its_oxygens_on_Si": 0.1, "share_of_its_oxygens_on_Hf": 0.86}, "Sn": {"effective_coordination_number": 4.89, "oxygen_bond_angstrom": 2.014, "share_of_its_oxygens_on_Si": 0.3, "share_of_its_oxygens_on_Hf": 0.6}}, "Si_O_Si_bridges": 45, "oxygens_on_one_Si": 6, "O_O_bonds": 0}, "structure_from_the_learned_potentials": {"cell_angstrom": [10.5, 10.5, 29.0], "elements": "O O O Si O O Si Si O O O O O O Si O O Si Si O O O Si O O Si Si Si Si O O O Si Si O O O O O O O O O Si O Si O O O O O O Si Si Si O Si O Si O Si O O Si O Si Si O O O O O O O Hf O O O Hf O O O Hf O O O O Hf Hf Hf O Hf Hf Hf O Hf Hf O Hf O Hf Hf O O O Hf Hf O O O O O Hf O O O Hf O O O Hf Hf O Hf O Hf Hf O O O O O O O O O Hf O O O O O O O Al Al O O O Al O O Sn O Al Al O O O O O O Al O Sn", "tags": "001010111011001110000110000011110101011110001100110011000111111100001100212122211211121222112121112111212212211112122212222121111112221122221212111111111111111111111", "positions_angstrom": [[1.993, 1.491, 8.986], [4.124, 2.274, 7.589], [2.062, 9.348, 12.219], [9.264, 4.665, 6.065], [8.68, 8.877, 10.058], [5.684, 2.677, 5.558], [4.797, 9.944, 9.637], [3.775, 5.672, 12.125], [8.277, 0.854, 10.526], [8.797, 4.752, 7.62], [7.57, 8.421, 12.361], [0.702, 5.832, 9.962], [2.145, 7.383, 8.049], [10.11, 0.345, 8.742], [6.371, 5.615, 10.44], [10.028, 9.41, 12.348], [3.658, 3.257, 9.93], [0.971, 0.713, 7.979], [4.201, 2.12, 5.984], [4.209, 0.537, 5.621], [8.827, 8.846, 6.075], [4.304, 4.973, 13.46], [8.705, 10.33, 9.331], [0.707, 1.694, 6.696], [6.186, 9.282, 6.054], [2.077, 8.446, 6.817], [9.853, 7.606, 6.385], [4.667, 9.713, 6.442], [4.64, 2.276, 10.843], [3.643, 7.258, 12.338], [7.495, 5.257, 11.533], [6.648, 4.8, 9.074], [0.854, 7.152, 9.014], [8.435, 4.511, 12.61], [7.365, 2.613, 7.689], [4.85, 5.398, 10.946], [4.688, 10.034, 8.031], [3.826, 8.84, 10.317], [0.691, 7.086, 12.367], [0.84, 8.382, 10.104], [4.348, 2.167, 12.404], [10.065, 7.369, 8.011], [2.804, 2.816, 5.411], [7.881, 3.848, 8.606], [4.338, 0.86, 10.169], [7.822, 2.342, 10.923], [1.689, 9.894, 7.421], [1.978, 3.761, 7.688], [10.03, 4.811, 12.247], [6.6, 7.18, 10.154], [3.549, 8.567, 6.141], [7.71, 10.076, 8.078], [3.576, 8.813, 11.931], [0.761, 5.634, 11.59], [2.926, 2.761, 8.556], [8.186, 3.61, 5.392], [1.425, 3.113, 6.302], [6.244, 9.669, 10.307], [8.808, 8.947, 13.304], [8.42, 10.076, 14.338], [7.262, 8.505, 10.76], [8.231, 2.894, 12.397], [6.241, 2.584, 10.656], [0.748, 8.596, 11.697], [9.304, 6.249, 5.648], [7.235, 2.443, 6.066], [7.643, 9.903, 6.467], [7.726, 0.898, 5.776], [8.665, 3.284, 9.878], [2.243, 5.044, 11.92], [0.268, 4.088, 5.732], [0.856, 7.983, 5.833], [8.302, 4.836, 23.556], [9.413, 8.319, 19.937], [1.757, 3.083, 23.18], [0.893, 1.45, 16.63], [8.299, 1.337, 23.551], [0.286, 10.084, 21.794], [9.672, 8.334, 22.081], [2.896, 0.287, 15.321], [7.232, 10.068, 17.321], [0.284, 3.086, 21.792], [5.673, 8.565, 17.521], [9.83, 10.122, 18.184], [2.008, 9.699, 17.826], [3.009, 10.091, 21.596], [1.955, 6.437, 17.835], [1.758, 10.084, 23.182], [1.758, 6.583, 23.175], [7.009, 6.584, 23.183], [3.907, 4.769, 19.684], [2.873, 2.925, 19.466], [4.424, 8.336, 22.078], [3.058, 10.078, 19.478], [3.052, 8.336, 23.548], [8.106, 10.036, 19.282], [8.29, 6.5, 19.483], [4.226, 8.405, 19.993], [7.005, 3.084, 23.18], [4.72, 10.237, 18.125], [7.924, 3.102, 19.445], [0.176, 4.729, 17.424], [0.609, 1.335, 23.608], [7.182, 5.749, 17.033], [3.052, 4.834, 23.546], [9.672, 1.334, 22.08], [0.151, 1.568, 18.379], [5.861, 8.338, 23.608], [5.534, 3.083, 21.79], [4.493, 9.736, 12.845], [9.278, 1.444, 19.953], [9.319, 4.776, 19.989], [4.362, 0.878, 13.972], [3.011, 6.586, 21.592], [7.0, 8.172, 19.036], [5.536, 6.586, 21.793], [4.419, 1.334, 22.08], [0.611, 4.837, 23.606], [9.272, 3.193, 17.851], [8.26, 10.085, 21.597], [7.007, 10.084, 23.18], [9.67, 4.835, 22.081], [8.302, 8.334, 23.554], [5.588, 4.911, 17.882], [0.611, 8.332, 23.606], [3.121, 6.771, 19.522], [0.398, 8.357, 18.283], [1.694, 1.18, 19.638], [4.65, 6.799, 18.109], [3.588, 2.213, 17.69], [6.127, 2.997, 18.07], [8.259, 6.584, 21.598], [0.286, 6.584, 21.786], [5.86, 4.834, 23.605], [6.881, 1.168, 19.452], [1.157, 3.576, 18.793], [4.423, 4.834, 22.076], [5.858, 1.334, 23.606], [3.005, 3.08, 21.593], [3.051, 1.336, 23.556], [6.832, 5.005, 19.525], [8.256, 3.088, 21.596], [9.966, 5.769, 15.715], [5.538, 10.085, 21.787], [2.383, 9.365, 16.15], [5.342, 1.412, 18.484], [6.82, 8.137, 15.724], [4.176, 5.15, 16.328], [2.145, 6.363, 14.989], [7.204, 9.987, 15.542], [7.909, 4.994, 14.051], [0.864, 8.401, 16.024], [8.024, 6.448, 15.376], [3.438, 2.581, 14.878], [0.466, 7.044, 14.959], [2.509, 1.901, 16.233], [3.8, 8.293, 16.272], [1.549, 3.945, 16.145], [9.332, 7.631, 14.198], [5.894, 0.52, 15.066], [9.81, 6.581, 18.104], [1.698, 8.258, 19.792], [3.215, 6.656, 16.527], [4.253, 1.376, 19.985], [2.994, 4.478, 14.828]]}, "structure_after_r2SCAN": {"cell_angstrom": [10.5, 10.5, 29.0], "elements": "O O O Si O O Si Si O O O O O O Si O O Si Si O O O Si O O Si Si Si Si O O O Si Si O O O O O O O O O Si O Si O O O O O O Si Si Si O Si O Si O Si O O Si O Si Si O O O O O O O Hf O O O Hf O O O Hf O O O O Hf Hf Hf O Hf Hf Hf O Hf Hf O Hf O Hf Hf O O O Hf Hf O O O O O Hf O O O Hf O O O Hf Hf O Hf O Hf Hf O O O O O O O O O Hf O O O O O O O Al Al O O O Al O O Sn O Al Al O O O O O O Al O Sn", "tags": "001010111011001110000110000011110101011110001100110011000111111100001100212122211211121222112121112111212212211112122212222121111112221122221212111111111111111111111", "positions_angstrom": [[1.993, 1.491, 8.986], [4.124, 2.274, 7.589], [2.084, 9.284, 12.232], [9.264, 4.665, 6.065], [8.67, 8.848, 10.042], [5.684, 2.677, 5.558], [4.788, 9.939, 9.631], [3.805, 5.619, 12.131], [8.301, 0.818, 10.536], [8.797, 4.752, 7.62], [7.557, 8.457, 12.357], [0.713, 5.827, 9.957], [2.145, 7.383, 8.049], [10.11, 0.345, 8.742], [6.402, 5.607, 10.453], [10.045, 9.369, 12.351], [3.671, 3.251, 9.924], [0.971, 0.713, 7.979], [4.201, 2.12, 5.984], [4.209, 0.537, 5.621], [8.827, 8.846, 6.075], [4.293, 4.931, 13.483], [8.713, 10.309, 9.325], [0.707, 1.694, 6.696], [6.186, 9.282, 6.054], [2.077, 8.446, 6.817], [9.853, 7.606, 6.385], [4.667, 9.713, 6.442], [4.667, 2.265, 10.818], [3.676, 7.21, 12.306], [7.579, 5.258, 11.493], [6.665, 4.812, 9.075], [0.854, 7.152, 9.014], [8.47, 4.468, 12.582], [7.365, 2.613, 7.689], [4.907, 5.322, 10.987], [4.688, 10.034, 8.031], [3.824, 8.818, 10.293], [0.714, 7.04, 12.376], [0.837, 8.368, 10.112], [4.418, 2.16, 12.387], [10.065, 7.369, 8.011], [2.804, 2.816, 5.411], [7.881, 3.848, 8.606], [4.32, 0.85, 10.164], [7.843, 2.311, 10.893], [1.689, 9.894, 7.421], [1.978, 3.761, 7.688], [10.071, 4.758, 12.242], [6.566, 7.183, 10.194], [3.549, 8.567, 6.141], [7.71, 10.076, 8.078], [3.594, 8.762, 11.905], [0.788, 5.593, 11.578], [2.926, 2.761, 8.556], [8.186, 3.61, 5.392], [1.425, 3.113, 6.302], [6.24, 9.676, 10.294], [8.814, 8.924, 13.297], [8.464, 10.048, 14.35], [7.25, 8.513, 10.758], [8.246, 2.859, 12.367], [6.269, 2.554, 10.598], [0.762, 8.556, 11.707], [9.304, 6.249, 5.648], [7.235, 2.443, 6.066], [7.643, 9.903, 6.467], [7.726, 0.898, 5.776], [8.686, 3.255, 9.852], [2.269, 5.004, 11.897], [0.268, 4.088, 5.732], [0.856, 7.983, 5.833], [8.204, 4.71, 23.46], [9.34, 8.199, 19.843], [1.66, 2.958, 23.084], [0.854, 1.307, 16.55], [8.202, 1.211, 23.455], [0.188, 9.959, 21.698], [9.575, 8.208, 21.985], [2.908, 0.179, 15.255], [7.182, 9.988, 17.262], [0.186, 2.96, 21.696], [5.621, 8.452, 17.414], [9.785, 10.009, 18.108], [1.981, 9.559, 17.739], [2.911, 9.965, 21.5], [1.891, 6.313, 17.752], [1.661, 9.958, 23.086], [1.661, 6.457, 23.08], [6.911, 6.458, 23.088], [3.853, 4.648, 19.609], [2.817, 2.806, 19.369], [4.327, 8.21, 21.982], [3.006, 9.962, 19.386], [2.955, 8.21, 23.452], [8.046, 9.925, 19.194], [8.216, 6.392, 19.386], [4.157, 8.283, 19.9], [6.908, 2.958, 23.084], [4.678, 10.116, 18.034], [7.853, 2.981, 19.343], [0.12, 4.632, 17.347], [0.512, 1.209, 23.512], [7.117, 5.662, 16.941], [2.955, 4.708, 23.45], [9.574, 1.208, 21.984], [0.094, 1.466, 18.284], [5.764, 8.212, 23.512], [5.437, 2.957, 21.694], [4.523, 9.701, 12.792], [9.207, 1.33, 19.849], [9.263, 4.671, 19.881], [4.366, 0.833, 13.92], [2.913, 6.46, 21.496], [6.933, 8.056, 18.939], [5.439, 6.46, 21.698], [4.322, 1.208, 21.984], [0.514, 4.711, 23.51], [9.216, 3.089, 17.755], [8.162, 9.959, 21.501], [6.91, 9.959, 23.084], [9.573, 4.709, 21.985], [8.205, 8.208, 23.458], [5.536, 4.796, 17.798], [0.514, 8.206, 23.511], [3.056, 6.652, 19.435], [0.346, 8.246, 18.192], [1.638, 1.066, 19.535], [4.59, 6.686, 18.021], [3.545, 2.094, 17.595], [6.081, 2.878, 17.97], [8.161, 6.459, 21.502], [0.189, 6.458, 21.69], [5.763, 4.708, 23.509], [6.812, 1.057, 19.375], [1.114, 3.46, 18.687], [4.326, 4.708, 21.98], [5.761, 1.208, 23.511], [2.908, 2.954, 21.497], [2.954, 1.21, 23.46], [6.77, 4.886, 19.435], [8.159, 2.962, 21.5], [9.949, 5.696, 15.633], [5.441, 9.96, 21.692], [2.362, 9.261, 16.062], [5.287, 1.296, 18.384], [6.825, 8.071, 15.651], [4.09, 5.012, 16.284], [2.113, 6.264, 14.926], [7.197, 9.938, 15.494], [7.902, 4.927, 14.012], [0.844, 8.306, 15.928], [8.02, 6.38, 15.324], [3.345, 2.486, 14.782], [0.448, 6.957, 14.863], [2.452, 1.787, 16.143], [3.77, 8.169, 16.182], [1.46, 3.825, 16.05], [9.305, 7.572, 14.145], [5.895, 0.472, 15.013], [9.726, 6.49, 17.995], [1.625, 8.133, 19.709], [3.171, 6.541, 16.465], [4.192, 1.255, 19.885], [2.92, 4.379, 14.763]]}, "run_times": ["melt and quench of 2 cells with the learned potential PET-MAD, 64 runs (165 atoms): 2,051 to 6,573 s each on 4 vCPUs (AMD EPYC, Intel Xeon).", "r²SCAN relaxation, 127 runs (165 atoms): 98 to 1,062 s each on 16 vCPUs (AMD EPYC, Intel Xeon).", "HSE06 single point, 3 runs (165 atoms): 389 to 684 s each on 16 vCPUs (AMD EPYC)."]}